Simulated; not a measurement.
{"material": "amorphous SiO₂/largely crystalline HfO₂ with an oxide layer of Mg, at 10.9×10¹⁴ cations/cm²", "family": "thinner and thicker dipole layers between amorphous silica and largely crystalline hafnia", "design": {"dopant": "Mg", "codopant": null, "share": 50, "cations": 12}, "added_cations_1e14_per_cm2": {"Mg": 10.88}, "method": "Learned potentials made this structure. NEP89 quenched the two films, and PET-MAD relaxed them, and then, with every mass set to 25 u, melted the middle of the stack at 5000 K, held it at 3200 K for 4.5 ps, cooled it to 1400 K in 9 ps and then to 100 K, and relaxed it. r²SCAN at 500 eV (PAW, Γ point, dipole correction) then relaxed it for up to 12 steps, towards 0.12 eV/Å. Atoms tagged 0 stayed where the potentials put them, and those tagged 2 moved as one body. The undoped stacks' and crystalline oxides' values were calculated beforehand in the DFT code, with the same PAW files. A threshold shift is the vacuum step of a blank, which is the same stack with a layer of HfO₂, less this stack's. The blank's layer has as many cations as this one. What HSE06 adds to the blank is taken from a blank with eight. No cell was tested for whether bonds still join the silica to the hafnia.", "check_against_measurements": "At this dose the method failed its check. With La, Al and Y, mean shifts from the blank were 0.37 V off, where predicting no shift gives 0.29, though the three came out in the measured order. From the stack with no layer, which wasn't the check's zero, they were 0.20 V off. The measured values were interpolated or scaled from other doses, and the other elements and quantities are unchecked at this one. Measured with Mg alone, in other stacks: −0.2 V (Ritzenthaler et al., ICICDT 2015) and −0.5 V (Sato et al., VLSI Symposium 2008), both at unknown doses.", "limits": "There is no silicon channel, gate metal or fixed charge, and the layer was put at the interface by hand. The potentials have no explicit long-range electrostatics. PET-MAD's energies favour large dipoles more than r²SCAN's do, so it probably exaggerates differences between layers. The slab's free faces can set its gap. The melt's height is fixed by an assumed volume for each oxide, which the added thickness mostly repeats.", "note": "This is one small glass. Its step scatters from glass to glass by 0.6 to 1.2 V, depending on the layer, so only the mean of many is a prediction. A state's shares are as the DFT code divides it among the atoms, and another division would give other shares.", "zero_of_the_shifts": "The blank only adds HfO₂ to HfO₂, which should shift nothing, yet its vacuum step lies 0.41 ± 0.05 V from that of the stack with no layer, for an unknown cause. So the zero of these shifts is unsure by about that much, and those from the blank were mostly more negative than the measured ones.", "threshold_shift_of_all_cells_V": {"mean": -0.498, "standard_error": 0.091, "cells": 128, "mean_from_the_stack_with_no_layer": -0.088}, "r2SCAN": {"vacuum_step_hafnia_less_silica_eV": -2.253, "slab_gap_eV": 3.197, "highest_filled_state_shares": {"Si": 0.04, "O": 0.95, "Hf": 0.0, "Mg": 0.02}, "lowest_empty_state_shares": {"Si": 0.0, "O": 0.46, "Hf": 0.51, "Mg": 0.03}, "threshold_shift_V": 0.748, "largest_force_left_eV_per_angstrom": 0.107, "dopants": {"Mg": {"effective_coordination_number": 3.92, "oxygen_bond_angstrom": 1.993, "share_of_its_oxygens_on_Si": 0.69, "share_of_its_oxygens_on_Hf": 0.38}}, "Si_O_Si_bridges": 38, "oxygens_on_one_Si": 20, "O_O_bonds": 0}, "structure_from_the_learned_potentials": {"cell_angstrom": [10.5, 10.5, 29.0], "elements": "Si O Si O O O O O O Si O O Si O O O Si O O O Si O O O Si O O O O O Si O Si Si Si Si Si Si O O O O O Si Si O O O Si O O Si O Si Si O O Si O Si O O O O Si O O O O O Si O O Hf O O O O O O O O Hf Hf O Hf O O Hf O O O O O O O O O Hf Hf Hf Hf Hf Hf Hf O Hf O O O O O Hf Hf Hf Hf O O O Hf O O O Hf O O O Hf O O O O O Hf Hf O O O O Hf O Hf O O O O Mg O Mg Mg O O Mg O Mg Mg O Mg O O Mg O Mg Mg O Mg Mg O", "tags": "001010011000010001111111000001010000111000110110110101100110010001101110211221221112112121212112221212111221111211212211222211222212122112121221111111111111111111111111", "positions_angstrom": [[4.132, 8.754, 6.092], [2.688, 8.373, 5.39], [7.933, 7.462, 11.737], [7.721, 10.191, 6.453], [9.352, 7.833, 12.472], [3.812, 10.216, 6.7], [1.936, 1.716, 6.21], [3.089, 3.424, 10.325], [3.648, 6.629, 15.153], [5.612, 3.394, 6.804], [0.353, 2.418, 8.3], [10.269, 0.332, 6.806], [8.254, 7.881, 8.627], [9.181, 2.961, 10.459], [8.756, 3.938, 8.062], [3.432, 5.638, 8.51], [9.342, 2.672, 8.894], [9.909, 0.84, 11.851], [0.205, 9.051, 14.512], [6.346, 0.783, 12.307], [3.756, 7.658, 16.368], [6.138, 3.474, 11.462], [4.491, 1.298, 10.751], [1.569, 5.983, 10.088], [0.407, 1.832, 6.762], [3.043, 1.366, 8.48], [9.001, 9.326, 8.61], [4.945, 4.82, 6.38], [0.233, 7.231, 5.712], [1.549, 7.291, 12.874], [9.237, 6.753, 6.15], [1.152, 9.366, 11.581], [8.638, 3.799, 6.436], [2.546, 6.866, 9.135], [3.883, 5.871, 6.955], [1.753, 7.31, 6.237], [2.415, 8.335, 11.783], [4.033, 3.922, 13.736], [1.796, 1.209, 10.741], [9.83, 2.774, 5.935], [2.514, 5.866, 6.06], [5.71, 3.415, 8.408], [8.644, 0.432, 14.551], [9.592, 2.504, 11.953], [7.04, 8.724, 6.234], [5.239, 5.805, 10.707], [4.317, 3.941, 15.314], [8.46, 1.379, 8.416], [5.444, 2.043, 11.895], [7.033, 8.751, 12.118], [4.424, 7.41, 6.98], [0.052, 7.728, 13.587], [5.634, 8.903, 5.43], [6.046, 5.114, 11.85], [8.442, 2.045, 14.641], [9.16, 6.843, 7.773], [8.917, 5.226, 5.722], [3.093, 1.846, 10.024], [8.077, 7.358, 10.127], [3.354, 1.25, 6.911], [6.888, 8.104, 7.756], [3.631, 9.006, 12.564], [7.098, 3.296, 6.139], [4.581, 2.198, 6.4], [8.854, 0.055, 7.566], [1.583, 0.845, 13.388], [4.452, 2.466, 13.144], [1.863, 7.658, 7.857], [8.364, 2.522, 13.025], [7.382, 5.994, 12.262], [1.046, 0.435, 11.936], [8.114, 7.74, 5.487], [9.323, 1.562, 23.556], [9.608, 10.227, 19.369], [8.243, 5.065, 19.92], [6.514, 1.559, 23.606], [9.324, 5.064, 23.553], [0.238, 8.603, 19.791], [1.584, 3.31, 21.794], [4.079, 8.56, 23.557], [6.951, 5.562, 16.19], [0.351, 5.012, 19.745], [1.698, 8.667, 18.282], [0.118, 10.308, 23.182], [8.428, 3.17, 17.976], [4.37, 3.332, 19.478], [4.074, 1.566, 23.552], [3.108, 5.098, 19.898], [7.952, 1.561, 22.083], [5.499, 8.571, 19.386], [4.115, 6.809, 21.597], [1.793, 1.446, 15.991], [9.33, 8.562, 23.556], [5.713, 0.149, 17.775], [2.978, 8.527, 19.951], [4.071, 5.064, 23.557], [6.513, 5.06, 23.607], [4.109, 3.317, 21.597], [7.05, 1.607, 18.387], [5.368, 6.81, 23.182], [7.222, 4.844, 18.028], [2.703, 5.062, 22.081], [9.755, 3.246, 19.558], [9.707, 6.713, 19.401], [4.391, 6.892, 19.568], [6.834, 3.311, 21.793], [0.121, 6.811, 23.178], [0.55, 3.322, 17.973], [9.781, 2.811, 15.16], [8.276, 1.522, 19.991], [8.263, 0.058, 17.795], [9.36, 3.309, 21.599], [1.774, 5.033, 18.12], [1.792, 1.62, 17.953], [7.951, 5.061, 22.082], [6.865, 8.917, 17.748], [9.363, 10.309, 21.598], [1.265, 5.061, 23.604], [9.067, 5.758, 17.582], [4.394, 10.419, 19.496], [1.264, 1.56, 23.61], [6.52, 8.562, 23.608], [6.838, 10.31, 21.79], [5.364, 3.311, 23.18], [5.607, 5.353, 19.186], [0.794, 6.88, 18.084], [6.839, 6.812, 21.796], [5.371, 10.309, 23.181], [1.587, 10.311, 21.794], [4.114, 10.307, 21.6], [0.309, 10.014, 17.599], [9.364, 6.812, 21.596], [5.826, 3.198, 17.85], [2.706, 8.562, 22.083], [2.7, 1.561, 22.083], [3.057, 1.676, 19.948], [3.095, 3.283, 17.952], [1.59, 6.812, 21.788], [0.282, 1.406, 19.49], [0.114, 3.309, 23.183], [2.926, 10.407, 18.182], [7.956, 8.561, 22.084], [1.271, 8.559, 23.606], [5.583, 1.617, 19.829], [3.05, 7.967, 10.279], [8.205, 8.394, 19.402], [5.352, 2.588, 16.042], [1.34, 4.902, 16.196], [8.104, 10.422, 12.714], [1.143, 2.577, 14.314], [0.391, 3.306, 12.405], [7.126, 2.326, 15.518], [8.657, 6.619, 15.824], [2.565, 8.749, 16.25], [4.638, 4.398, 9.572], [10.024, 4.12, 16.512], [3.305, 6.861, 17.811], [9.419, 9.8, 15.969], [8.141, 8.365, 16.342], [10.236, 6.467, 14.564], [1.84, 5.875, 14.598], [5.196, 5.046, 13.282], [1.703, 4.469, 11.317], [5.291, 9.624, 11.877], [2.524, 4.357, 13.387], [1.817, 10.184, 14.989], [5.346, 5.699, 15.194], [5.3, 8.044, 16.648]]}, "structure_after_r2SCAN": {"cell_angstrom": [10.5, 10.5, 29.0], "elements": "Si O Si O O O O O O Si O O Si O O O Si O O O Si O O O Si O O O O O Si O Si Si Si Si Si Si O O O O O Si Si O O O Si O O Si O Si Si O O Si O Si O O O O Si O O O O O Si O O Hf O O O O O O O O Hf Hf O Hf O O Hf O O O O O O O O O Hf Hf Hf Hf Hf Hf Hf O Hf O O O O O Hf Hf Hf Hf O O O Hf O O O Hf O O O Hf O O O O O Hf Hf O O O O Hf O Hf O O O O Mg O Mg Mg O O Mg O Mg Mg O Mg O O Mg O Mg Mg O Mg Mg O", "tags": "001010011000010001111111000001010000111000110110110101100110010001101110211221221112112121212112221212111221111211212211222211222212122112121221111111111111111111111111", "positions_angstrom": [[4.132, 8.754, 6.092], [2.688, 8.373, 5.39], [8.168, 7.398, 11.739], [7.721, 10.191, 6.453], [9.627, 7.827, 12.364], [3.812, 10.216, 6.7], [1.936, 1.716, 6.21], [3.266, 3.461, 10.31], [4.146, 6.656, 14.821], [5.612, 3.394, 6.804], [0.353, 2.418, 8.3], [10.269, 0.332, 6.806], [8.254, 7.881, 8.627], [9.237, 2.98, 10.458], [8.756, 3.938, 8.062], [3.432, 5.638, 8.51], [9.342, 2.672, 8.894], [10.073, 0.864, 11.764], [0.62, 9.001, 14.333], [6.666, 0.718, 12.031], [4.276, 7.705, 16.017], [6.45, 3.408, 11.266], [4.685, 1.307, 10.605], [1.595, 6.013, 10.115], [0.407, 1.832, 6.762], [3.043, 1.366, 8.48], [9.001, 9.326, 8.61], [4.945, 4.82, 6.38], [0.233, 7.231, 5.712], [1.868, 7.274, 12.701], [9.237, 6.753, 6.15], [1.352, 9.384, 11.464], [8.638, 3.799, 6.436], [2.546, 6.866, 9.135], [3.883, 5.871, 6.955], [1.753, 7.31, 6.237], [2.642, 8.387, 11.665], [4.378, 3.827, 13.548], [1.953, 1.282, 10.698], [9.83, 2.774, 5.935], [2.514, 5.866, 6.06], [5.71, 3.415, 8.408], [8.984, 0.389, 14.375], [9.748, 2.53, 11.917], [7.04, 8.724, 6.234], [5.64, 5.82, 10.527], [4.77, 3.905, 15.099], [8.46, 1.379, 8.416], [5.741, 1.986, 11.677], [7.244, 8.627, 12.247], [4.424, 7.41, 6.98], [0.385, 7.692, 13.418], [5.634, 8.903, 5.43], [6.393, 5.037, 11.649], [8.799, 1.985, 14.591], [9.16, 6.843, 7.773], [8.917, 5.226, 5.722], [3.259, 1.888, 9.984], [8.155, 7.38, 10.13], [3.354, 1.25, 6.911], [6.888, 8.104, 7.756], [3.834, 9.084, 12.463], [7.098, 3.296, 6.139], [4.581, 2.198, 6.4], [8.854, 0.055, 7.566], [1.769, 0.85, 13.264], [4.82, 2.366, 12.997], [1.863, 7.658, 7.857], [8.565, 2.578, 13.044], [7.714, 5.879, 12.203], [1.205, 0.451, 11.831], [8.114, 7.74, 5.487], [9.908, 1.642, 23.202], [10.144, 10.307, 19.028], [8.804, 5.136, 19.595], [7.098, 1.639, 23.252], [9.908, 5.144, 23.2], [0.79, 8.694, 19.454], [2.168, 3.39, 21.441], [4.664, 8.64, 23.203], [7.406, 5.577, 15.876], [0.896, 5.093, 19.396], [2.23, 8.746, 17.952], [0.703, 10.389, 22.829], [8.972, 3.296, 17.644], [4.932, 3.422, 19.148], [4.659, 1.647, 23.198], [3.658, 5.181, 19.558], [8.536, 1.641, 21.73], [6.037, 8.658, 19.028], [4.7, 6.89, 21.244], [2.418, 1.511, 15.706], [9.914, 8.642, 23.203], [6.207, 0.259, 17.386], [3.524, 8.584, 19.603], [4.656, 5.144, 23.204], [7.098, 5.14, 23.254], [4.693, 3.397, 21.244], [7.61, 1.709, 17.955], [5.953, 6.891, 22.829], [7.733, 4.935, 17.73], [3.287, 5.142, 21.728], [10.296, 3.314, 19.214], [10.255, 6.799, 19.056], [4.924, 6.979, 19.218], [7.419, 3.391, 21.44], [0.705, 6.891, 22.825], [1.092, 3.387, 17.652], [10.176, 2.711, 15.065], [8.827, 1.612, 19.613], [8.79, 0.107, 17.457], [9.945, 3.39, 21.246], [2.308, 5.104, 17.796], [2.341, 1.704, 17.656], [8.535, 5.141, 21.729], [7.357, 9.013, 17.406], [9.948, 10.389, 21.245], [1.849, 5.141, 23.251], [9.556, 5.875, 17.268], [4.953, 10.517, 19.14], [1.848, 1.64, 23.256], [7.105, 8.642, 23.255], [7.422, 10.39, 21.437], [5.948, 3.391, 22.827], [6.168, 5.466, 18.912], [1.343, 6.954, 17.744], [7.424, 6.892, 21.443], [5.956, 10.389, 22.828], [2.172, 10.391, 21.441], [4.698, 10.388, 21.246], [0.839, 10.085, 17.254], [9.948, 6.892, 21.243], [6.34, 3.331, 17.574], [3.291, 8.642, 21.729], [3.284, 1.641, 21.73], [3.62, 1.755, 19.602], [3.657, 3.347, 17.624], [2.174, 6.893, 21.435], [0.836, 1.466, 19.164], [0.699, 3.39, 22.829], [3.463, 10.474, 17.857], [8.54, 8.641, 21.73], [1.855, 8.639, 23.252], [6.148, 1.69, 19.452], [3.225, 7.945, 10.188], [8.749, 8.484, 19.097], [5.65, 2.472, 15.9], [1.826, 4.946, 15.894], [8.372, 10.333, 12.599], [1.527, 2.613, 14.132], [0.563, 3.327, 12.325], [7.537, 2.17, 15.601], [9.041, 6.647, 15.515], [3.077, 8.787, 15.928], [4.726, 4.497, 9.523], [10.498, 4.215, 16.215], [3.862, 6.888, 17.453], [9.901, 9.806, 15.728], [8.603, 8.391, 16.04], [10.606, 6.393, 14.338], [2.31, 5.914, 14.315], [5.463, 4.969, 13.015], [1.832, 4.453, 11.25], [5.566, 9.557, 11.858], [2.85, 4.238, 13.239], [2.264, 10.197, 14.754], [5.797, 5.627, 14.877], [5.802, 8.149, 16.286]]}, "run_times": ["melt and quench of 2 cells with the learned potential PET-MAD, 64 runs (168 atoms): 2,048 to 5,435 s each on 4 vCPUs (AMD EPYC, Intel Xeon).", "r²SCAN relaxation, 128 runs (168 atoms): 111 to 1,016 s each on 16 vCPUs (AMD EPYC, Intel Xeon).", "HSE06 single point, 4 runs (168 atoms): 385 to 671 s each on 16 vCPUs (AMD EPYC, Intel Xeon)."]}